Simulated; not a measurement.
{"formula": "CaScAl2", "space_group": "P4/mmm", "property": "plasma frequency and Fermi velocity", "method": {"name": "r²SCAN", "program": "Our DFT code and BoltzTraP2 26.3.1", "known_error": "In our tests on 28 metals, its plasma frequencies missed the measured ones by 13% in the median and were mostly too high, most of all in the magnets Fe and FeSn, at 1.7 and 2.6 times the measured."}, "notes": ["BoltzTraP2 interpolated the bands from 525 irreducible k-points. The sums over the Fermi surface are at 300 K, without spin–orbit coupling. The plasma frequency is Drude's, unscreened. All electrons are taken to have one mean free path λ, which isn't calculated. Correlations that make electrons heavier are left out."], "values": {"plasma_frequency_eV": 4.22, "rms_fermi_velocity_1e5_m_per_s": 5.61, "resistivity_times_mean_free_path_1e-16_ohm_m2": 16.2, "lowest_plasma_frequency_eV": 3.97, "highest_plasma_frequency_eV": 4.34, "resistivity_times_mean_free_path_along_best_axis_1e-16_ohm_m2": 15.7, "resistivity_times_mean_free_path_along_worst_axis_1e-16_ohm_m2": 16.5}, "structure": {"cell": {"a": 3.507, "c": 7.178}, "sites": [["Ca", "1a", 0, 0, 0], ["Sc", "1b", 0, 0, 0.5], ["Al", "2h", 0.5, 0.5, 0.2832]], "relaxed_in": "r²SCAN", "starting_structure": "a calculated one from the Alexandria database"}, "ground_state": {"method": "r²SCAN", "program": "our DFT code", "energy_above_hull_meV_per_atom": 69, "magnetic_order": "none"}, "repeats": [{"of": "a sum over the Fermi surface", "report": ["Fermi surface at 300 K, on the structure that our DFT code relaxed, by BoltzTraP2 on VASP's bands in r²SCAN without spin–orbit coupling.", "The plasma frequency is 4.35 eV in the ab plane and 3.99 along c, with a root mean square of 4.23. The root-mean-square velocity is 5.62 × 10⁵ m/s. On its own k-mesh and at 300 K, this sum has 0.48 states per eV and atom at the Fermi level.", "With one mean free path for all electrons, the resistivity times that path is 16.5 × 10⁻¹⁶ Ω m² in the ab plane and 15.6 along c, with a harmonic mean of 16.2.", "Each run chooses its own uniform k-mesh, which here has 6,084 points, so part of any difference from another run may be the mesh's."], "run_times": {"this_calculation": ["BoltzTraP2, band interpolation and Boltzmann transport, 3 runs (4 atoms, 5 bands): from 6 s (92 irreducible k-points) to 7 s (525 irreducible k-points) on 4 vCPUs (AMD EPYC), summing to 19 s."]}}], "notes_on_the_results": {"notes": ["The plasma frequency is 4.34 eV in the ab plane and 3.97 along c, with a root mean square of 4.22. On their own k-mesh, these sums have 0.48 states per eV and atom at the Fermi level.", "The resistivity times λ is 16.5 × 10⁻¹⁶ Ω m² in the ab plane and 15.7 along c, with a harmonic mean of 16.2."]}, "run_times": {"this_property": ["Our DFT code, r²SCAN single point with band energies, 5 runs (4 atoms, 486 k-points): from 6 s (bands at 92 k-points) to 12 s (bands at 320 k-points) on 4 vCPUs (AMD EPYC), summing to 48 s.", "BoltzTraP2, band interpolation and Boltzmann transport, 3 runs (4 atoms, 5 bands): from 8 s (92 irreducible k-points) to 9 s (224 irreducible k-points) on 4 vCPUs (AMD EPYC), summing to 25 s.", "Together these used 4.9 vCPU-minutes."]}}